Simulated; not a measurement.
{"formula": "La3Cu11", "space_group": "Immm", "property": "plasma frequency and Fermi velocity", "method": {"name": "r²SCAN", "program": "The DFT code and BoltzTraP2 26.3.1", "known_error": "In our tests on 28 metals, its plasma frequencies missed the measured ones by 13% in the median and were mostly too high, most of all in the magnets Fe and FeSn, at 1.7 and 2.6 times the measured."}, "notes": ["BoltzTraP2 interpolated the bands from 2576 irreducible k-points. The sums over the Fermi surface are at 300 K, without spin–orbit coupling. The plasma frequency is Drude's, unscreened. All electrons are taken to have one mean free path λ, which isn't calculated. Correlations that make electrons heavier are left out."], "structure": {"cell": {"a": 4.224, "b": 9.03, "c": 12.359}, "sites": [["La", "2a", 0, 0, 0], ["La", "4i", 0, 0, 0.3063], ["Cu", "2d", 0.5, 0, 0.5], ["Cu", "4h", 0, 0.2144, 0.5], ["Cu", "8l", 0, 0.2802, 0.1136], ["Cu", "8l", 0, 0.3441, 0.3212]], "relaxed_in": "r²SCAN", "starting_structure": "a calculated one from the Alexandria database"}, "values": {"plasma_frequency_eV": 3.36, "rms_fermi_velocity_1e5_m_per_s": 4.33, "resistivity_times_mean_free_path_1e-16_ohm_m2": 20.7, "lowest_plasma_frequency_eV": 2.55, "highest_plasma_frequency_eV": 4.34, "resistivity_times_mean_free_path_along_best_axis_1e-16_ohm_m2": 13.1, "resistivity_times_mean_free_path_along_worst_axis_1e-16_ohm_m2": 32.2}, "ground_state": {"method": "r²SCAN", "program": "dft", "energy_above_hull_meV_per_atom": 22, "magnetic_order": "none"}, "notes_on_the_results": {"notes": ["The plasma frequency is 4.34 eV along a, 2.93 along c and 2.55 along b, with a root mean square of 3.36. On their own k-mesh, these sums have 0.39 states per eV and atom at the Fermi level.", "The resistivity times λ is 13.1 × 10⁻¹⁶ Ω m² along a, 27.0 along c and 32.2 along b, with a harmonic mean of 20.7."]}, "run_times": {"this_property": ["r²SCAN single point with band energies, 14 runs (14 atoms, 288 k-points): from 14 s (bands at 64 k-points) to 51 s (bands at 516 k-points) on 16 vCPUs (AMD EPYC), summing to 9.3 min.", "BoltzTraP2, band interpolation and Boltzmann transport, 5 runs (14 atoms, 8 bands): from 4 s (64 irreducible k-points) to 53 s (2,576 irreducible k-points) on 4 vCPUs (AMD EPYC), summing to 77 s.", "Together these used 2.6 vCPU-hours."]}}